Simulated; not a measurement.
{"formula": "BiIn2GaS6", "space_group": "P2_1/m", "property": "point defect", "of": {"defect": "Ga vacancy"}, "method": {"name": "DD-RSH-CAM supercell at one k-point, with the atoms held where r²SCAN+rVV10 left them after a search in PBEsol, and corrected for its size", "program": "VASP 6.6.1, with our DFT code for the band gap and the permittivities, and pydefect 0.10.1 for the correction", "known_error": "This sort of defect wasn't checked systematically, but donors' levels deeper than 0.1 eV were 0.4 eV from measured ones on average, and anion vacancies' 0.2 eV."}, "notes": ["Charges from +3 to −3 were calculated, in a supercell of 60 atoms whose images lie 11.2 Å apart. There, at one mean-value k-point, away from Γ, VASP relaxed 46 defect structures with PBEsol, and then, with r²SCAN+rVV10, the best at each charge that the defect held. A relaxation stops, often at its first step in the second functional, once it is predicted to gain under 4 meV more in the first or 8 meV in the second, and that gain is counted. One that runs out of steps may have up to 50 meV left. The size correction (after Kumagai and Oba) uses a static permittivity of 13 to 25 by axis.", "VASP then ran DD-RSH-CAM on seven of the defect's structures and on the perfect cell, with the atoms held. Those are the states that were stable in r²SCAN or might become so, and the hybrid hasn't tested any other charge. The valence-band top is the perfect cell's highest level, moved by r²SCAN's step from its k-point to the true top, and the gap of 3.0 eV is DD-RSH-CAM's by our DFT code. These values leave out spin–orbit coupling, which narrows the ground state's gap by 0.31 eV. DD-RSH-CAM's share of exact exchange falls from 100% at short range to 14% at long range, which is the inverse of the crystal's electronic permittivity, and is half way between at 0.4 Å.", "At a charge of −1 or above, the vacancy's holes can bond the anions around it in many ways. So further starting structures brought those anions together, or moved one towards the empty site. The most promising new structures, if any, were also relaxed in r²SCAN+rVV10, and count where it finds them clearly lower. A still lower one isn't ruled out.", "Only the nearest neighbours are listed, so longer bonds may be left out.", "The remaining notes are on the crystal's structure and ground state.", "Without spin–orbit coupling, the gap in r²SCAN+rVV10 of a compound of Pb, Bi or Po can be far wider than the real one, as it is in PbTe and Bi₂Te₃.", "With spin–orbit coupling a gap in r²SCAN+rVV10 is usually too narrow, so it needn't be nearer the real one than the gap without."], "caution": "Some of these results are doubtful; see the notes after them.", "structure": {"cell": {"a": 11.186, "b": 3.8, "c": 12.283, "beta": 116.81}, "sites": [["Bi", "2e", 0.0936, 0.25, 0.388], ["In", "2e", 0.2401, 0.25, 0.7764], ["In", "2e", 0.4498, 0.25, 0.3563], ["Ga", "2e", 0.6666, 0.25, 0.9058], ["S", "2e", 0.0109, 0.25, 0.7803], ["S", "2e", 0.2381, 0.25, 0.1309], ["S", "2e", 0.4584, 0.25, 0.7336], ["S", "2e", 0.6418, 0.25, 0.0769], ["S", "2e", 0.656, 0.25, 0.5688], ["S", "2e", 0.8593, 0.25, 0.396]], "relaxed_in": "r²SCAN+rVV10", "starting_structure": "a calculated one from the Materials Project"}, "values": {"host_band_gap_eV": 3.0, "stable_charges": [3, 1, -1, -3], "further_charges_may_be_stable": true, "transition_levels": [{"charges": "+3/+1", "above_valence_band_eV": 1.17, "below_conduction_band_eV": 1.83}, {"charges": "+1/-1", "above_valence_band_eV": 1.68, "below_conduction_band_eV": 1.32}, {"charges": "-1/-3", "above_valence_band_eV": 1.83, "below_conduction_band_eV": 1.17}]}, "ground_state": {"method": "r²SCAN+rVV10", "program": "our DFT code", "energy_above_hull_meV_per_atom": 0, "magnetic_order": "none"}, "notes_on_the_results": {"notes": ["As the Fermi level rises through the gap, the defect's charge goes from +3 to +1, then −1, then −3. (+3/+1) lies 1.17 eV above the valence-band top and 1.83 eV below the conduction-band bottom. It takes more than one electron at once (negative U), and there the charge +2 lies 0.42 eV higher. (+1/−1) lies 1.68 eV above the valence-band top and 1.32 eV below the conduction-band bottom. It takes more than one electron at once (negative U), and there the charge 0 lies 0.46 eV higher. (−1/−3) lies 1.83 eV above the valence-band top and 1.17 eV below the conduction-band bottom. It takes more than one electron at once (negative U), and there the charge −2 lies 0.34 eV higher.", "Counting from the valence-band top, the study from r²SCAN+rVV10's energies, in HSE06's gap of 2.7 eV, has (+3/+1) at 0.89 eV; (+1/−1) at 1.35 eV; (−1/−3) at 1.58 eV. That puts (+3/+1) 1.83 eV, (+1/−1) 1.36 eV and (−1/−3) 1.14 eV below HSE06's conduction-band bottom.", "At a charge of −3, its 4 nearest S (at first 2.24 to 2.34 Å away) move by up to 0.6 Å outwards and 0.2 Å inwards. At a charge of −1, one S atom nearby moves 1.0 Å towards the site, and then has 1 S at 2.08 Å and 1 Ga at 2.36 Å, while 2 other S atoms move 0.5 to 0.8 Å. At a charge of +1, one S atom nearby moves 2.5 Å, into the empty site, and then has 2 S at 2.06 to 2.09 Å. At a charge of +3, one S atom nearby moves 2.4 Å, into the empty site, and then has 2 S at 2.02 to 2.11 Å, while one other S atom moves 2.3 Å, and 4 atoms have between them formed 3 S–S bonds of 2.02 to 2.11 Å.", "At a charge of +3, DD-RSH-CAM leaves a force of 0.7 eV/Å, net of any in the perfect cell, on an atom, so that state might gain up to some tenths of an eV by relaxing.", "The study in r²SCAN has these doubts, which the hybrid hasn't tested. With the Fermi level at the conduction-band bottom, In on Ga's site and a distant vacancy of In together cost 0.6 eV less, so there this vacancy may turn into such a pair."]}, "run_times": {"this_property": ["Our DFT code, r²SCAN DFPT permittivity and Born charges with their ground state (20 atoms, 40 k-points, further k-points of its own for the field's response): 4.7 min on 4 vCPUs (Intel Xeon 6975P-C).", "Our DFT code, RPA@r²SCAN dielectric matrix at one q-point with its ground state (20 atoms, 2 k-points, 1,944 empty bands, 150 eV screening cutoff): 98 s on 16 vCPUs (Intel Xeon).", "Our DFT code, DD-RSH-CAM single point (20 atoms, 20 k-points): 51 s on 32 vCPUs (AMD EPYC).", "Our DFT code, DD-RSH-CAM's screened stand-in single point with band energies (20 atoms, 20 k-points, bands at 5 k-points): 3.0 min on 32 vCPUs (AMD EPYC).", "Our DFT code, r²SCAN single point, 2 runs (20 atoms): 8 s (24 k-points) and 22 s (84 k-points) on 4 vCPUs (AMD EPYC 9R45).", "Our DFT code, r²SCAN single point with band energies, 5 runs (20 atoms): from 17 s (24 k-points, bands at 45 k-points) to 27 s (24 k-points, bands at 57 k-points) on 4 vCPUs, summing to 1.8 min.", "Our DFT code, HSE06 single point with band energies (20 atoms, 20 k-points, bands at 5 k-points): 2.4 min on 32 vCPUs (AMD EPYC).", "Our DFT code, r²SCAN DFPT Γ-point phonons, permittivity and Born charges with their ground state (20 atoms, 40 k-points, further k-points of its own for the field's response): 2.2 min on 16 vCPUs (Intel Xeon).", "pydefect, finite-size charge corrections, 58 runs: 2 to 4 s each on 4 vCPUs, summing to 2.5 min.", "Its runs, timed or not, include those on the perfect crystal, and the semilocal search for the defect's structures."]}}